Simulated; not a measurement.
{"formula": "Mn13Fe2", "space_group": "P-1", "property": "Bader charges", "method": {"name": "r²SCAN, with Bader's analysis of the density", "program": "our DFT code", "known_error": "In our tests on over 100 crystals, our DFT code's and VASP's mean charges of an element differed by 0.01 e in the median, and by about 0.3 e at most, in perchlorates, where our DFT code's match a calculation with all the electrons."}, "notes": ["Sites are numbered by element in the order of the structure's list, and are given only where an element's atoms differ by 0.05 e or more.", "A Bader charge is not an oxidation state: in a salt it's usually smaller, and in an alloy it also counts how the atoms share the space.", "Our own script averages the atoms' charges, and gives any maximum of the density on a bond between two like atoms of a non-metal or metalloid to those atoms.", "Electrons between the atoms, as in an electride, count as an atom's unless the density has a maximum there.", "The remaining notes are on the crystal's structure and ground state.", "r²SCAN puts the magnetic metals Cr, Fe and Co too low in energy beside many of their compounds, so one that has been made can seem unstable, most of all where that element is among its competing phases.", "r²SCAN can give a metal moments that are too large, or that the real one lacks, and can choose the wrong order.", "r²SCAN's large moments on Mn made several metals' volumes over 5% too large in our tests."], "caution": "The crystal's structure or ground state is in some doubt; see the notes after the results.", "values": {"mean_charges_e": {"Mn": 0.04, "Fe": -0.27}, "charges_of_unlike_sites_e": {"Mn1": 0.06, "Mn2": 0.05, "Mn3": 0.07, "Mn4": 0.0, "Mn5": 0.05, "Mn6": 0.01, "Mn7": 0.07}, "mean_basin_volumes_Å3": {"Mn": 14.1, "Fe": 14.5}}, "structure": {"cell": {"a": 6.607, "b": 5.088, "c": 8, "alpha": 114.37, "beta": 120.25, "gamma": 78.71}, "sites": [["Mn", "1a", 0, 0, 0], ["Mn", "2i", 0.0733, 0.4633, 0.3344], ["Mn", "2i", 0.1287, 0.9347, 0.664], ["Mn", "2i", 0.1937, 0.3989, -0.0032], ["Mn", "2i", 0.3328, 0.3354, 0.6711], ["Mn", "2i", 0.3969, 0.8011, 1.0025], ["Mn", "2i", 0.4676, 0.2745, 0.3313], ["Fe", "2i", 0.2961, 0.8827, 0.3533]], "relaxed_in": "r²SCAN", "starting_structure": "a calculated one from the Alexandria database"}, "ground_state": {"method": "r²SCAN", "program": "our DFT code", "energy_above_hull_meV_per_atom": 40, "magnetic_order": "antiferromagnetic"}, "notes_on_the_results": {"notes": ["The remaining notes are on the crystal's structure and ground state.", "The crystal's relaxation moved far from the starting structure."]}, "run_times": {"this_property": ["Our DFT code, r²SCAN single point with Bader charges (30 atoms, 245 k-points, spin-polarised): 6.7 min on 16 vCPUs (AMD EPYC)."]}}